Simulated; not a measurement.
{"material": "amorphous Si₇₇B₂₃ oxynitride with 48% N", "nominal_atomic_percent": {"B": 9.13, "N": 28.95, "O": 31.37, "Si": 30.55}, "how_its_cells_were_made": "The learned potential PET-MAD-S 1.6 cooled 6 melts of about 101 atoms (starting temperature 4100 to 4400 K) at 110 to 120 K/ps, with its pressure corrected to DFT's, to 45% of their starting temperature, and then to 300 K in a few ps. VASP, in r²SCAN+rVV10 without spin, then relaxed each glass's atoms and volume at 0 K. Springs kept the hot anions from pairing. So fast a quench leaves more disorder than a real glass has, and the composition may really crystallise or unmix.", "caution": "Some of these results are doubtful; see the notes after them.", "cells": 6, "density": {"method": "The volume that VASP's r²SCAN+rVV10 gave after the learned potential's quench.", "known_error": "It was 4% from the measured density (root mean square) in 45 oxide glasses and dense films.", "g_per_cm3": 2.49}, "thermal_conductivity": {"method": "Calculated by the harmonic theory of Allen and Feldman, in r²SCAN+rVV10 without spin, by our plane-wave PAW DFT code. That relaxed each cell's atoms again at its volume, to 0.003 eV/Å, and found its force constants by perturbation theory, at 500 eV and Γ. They were interpolated to 4×4×4 wavevectors, with the long-ranged forces of the Born charges. A mode's diffusivity sums its couplings to the others by the heat flux, and we gave that sum's delta function a Gaussian's standard deviation of 1.7 to 1.8 meV, which is four spacings of the lower half of the modes. The modes have Bose–Einstein statistics, and the structure is frozen at every temperature. Anharmonicity, the long free paths of sound waves, any electrons' heat and a film's interfaces are left out.", "known_error": "It usually reads low, and it failed its check on films. For about 55 bulk oxide glasses at room temperature, it gave a median 0.8 of the measured value, and 0.65 to 1.1 for eight in ten. About a quarter of those were measured as diffusivities, which we multiplied by our own heat capacities. For 19 oxide and nitride films the median was 0.8 too, but that range was 0.5 to 1.6, and it predicted the changes between one laboratory's films no better than assuming none. In–Zn and In–Ga–Zn oxides read 0.45 to 0.75, and no oxide of Hf or Zr could be checked. Other temperatures are nearly unchecked, and the cold values can be much lower still, as Si₃N₄'s was at 100 K.", "numerical_tests": "In tests on three to fourteen oxide cells each, other k-points, a higher cutoff or HSE06 moved the value at 300 K by under 2%. Twice the atoms moved Al₂O₃'s by 2%, and SiO₂'s by −1 ± 8%. VASP's force constants, with our own sum, agreed within 3% in two cells.", "cautions": ["Some of these results are doubtful; see the notes after them."], "at_300_k_w_per_m_k": 0.98, "its_standard_error_over_the_cells": 0.02, "by_cell_at_300_k_w_per_m_k": {"1": 0.918, "2": 0.925, "3": 1.01, "4": 1.04, "5": 1.02, "6": 0.974}, "thermal_diffusivity_at_300_k_mm2_per_s": 0.534, "by_temperature_w_per_m_k": {"100 K": 0.403, "150 K": 0.61, "200 K": 0.767, "250 K": 0.887, "300 K": 0.98, "400 K": 1.11, "500 K": 1.19, "600 K": 1.24}, "notes_on_the_results": {"cautions": ["In cell 4, halving or doubling the Gaussian changes the value at 100 K by 12%."]}}, "minimum_thermal_conductivity": {"method": "Cahill and Pohl's formula, for comparison, with the speeds of sound from Voigt's averages of VASP's r²SCAN+rVV10 elastic constants. For those a learned potential proposed how the ions follow a strain.", "known_error": "For about 75 oxides and nitrides, the value at 300 K was a median 1.0 times the measured one, and 0.7 to 1.6 for eight in ten. Such cells' Young's moduli average about a fifth under the measured ones, so the speeds are probably a tenth low.", "longitudinal_and_transverse_speeds_km_per_s": [7.93, 4.54], "at_300_k_w_per_m_k": 1.3, "at_high_temperature_w_per_m_k": 1.8}, "thermodynamics": {"method": "Our harmonic sums over the same r²SCAN+rVV10 modes of our DFT code, at constant volume.", "known_error": "They weren't checked against measurements. They leave out anharmonicity, expansion, the glass transition and the configurational entropy.", "heat_capacity_j_per_g_k": {"100 K": 0.215, "150 K": 0.37, "200 K": 0.51, "250 K": 0.632, "300 K": 0.738, "400 K": 0.9, "500 K": 1.01, "600 K": 1.09}, "vibrational_entropy_at_300_k_j_per_k_and_mole_of_atoms": 11.4, "zero_point_energy_mev_per_atom": 114.0}, "vibrations": {"method": "Our sums over the same harmonic r²SCAN+rVV10 modes and Allen–Feldman diffusivities of our DFT code, with the cells pooled. A participation ratio is 1 where all atoms share a mode's energy equally.", "known_error": "They weren't checked against measurements. In four cells of various glasses, VASP's wavenumbers agreed within about 5 cm⁻¹ (root mean square). So small a cell describes the lowest band poorly, and overstates a localised mode's participation ratio.", "columns": ["per cent of the modes", "their mean diffusivity in mm²/s", "per cent of the conductivity at 300 K", "their mean participation ratio at Γ", "per cent of the infrared intensity at Γ, by the Born charges of every cell"], "by_wavenumber_per_cm": {"0 to 200": [12.1, 0.863, 34.3, 0.43, 0.3], "200 to 400": [23.1, 0.586, 38.7, 0.46, 3.7], "400 to 600": [18.4, 0.395, 16.1, 0.42, 9.6], "600 to 800": [15.5, 0.304, 6.9, 0.33, 11.5], "800 to 1000": [14.2, 0.201, 2.5, 0.22, 34.3], "1000 to 1200": [10.6, 0.232, 1.3, 0.17, 22.5], "1200 to 1400": [4.4, 0.158, 0.2, 0.08, 10.7], "1400 to 1600": [0.9, 0.079, 0.0, 0.03, 2.9], "1600 to 1800": [0.2, 0.028, 0.0, 0.02, 1.0], "1800 to 2000": [0.4, 0.05, 0.0, 0.02, 2.7], "2000 to 2200": [0.2, 0.037, 0.0, 0.02, 1.0]}}, "dielectric_response": {"method": "Perturbation theory in r²SCAN+rVV10 by our DFT code, on a shifted 2×2×2 mesh, with the ions' part from the harmonic modes at Γ. One soft mode can dominate that part in a cell, so these are medians over every cell.", "known_error": "These weren't themselves checked against measurements. In 356 oxide cells both constants were a median 2% above those of a method in VASP, whose static constant erred by about 25% against measured oxides. That one was 1.6 to 1.8 times too high for five of nine films with much La or Zr, and only 0.4 to 0.6 of the four highest measured constants, those of Nb₂O₅, SrTa₂O₆, LaLuO₃ and a bismuth borate.", "electronic_dielectric_constant": 2.95, "static_dielectric_constant": 5.49, "mean_born_charges_e": {"B": 1.97, "N": -2.09, "O": -1.78, "Si": 3.22}}, "notes_on_the_results": {"caution": ["In these cells, as last relaxed in r²SCAN+rVV10 by our DFT code, boron has only two neighbours within 2 Å at 13 of 55 sites. The learned potential's fast quench often leaves such atoms, which a real glass needn't have. In r²SCAN+rVV10, cells with them typically have a harmonic mode at 1,800 to 2,100 cm⁻¹, which cells without them lack."]}, "run_times": ["r²SCAN+rVV10 relaxation, perturbation theory with a field and Allen–Feldman sums in our DFT code, 6 runs (98 to 103 atoms): 306 to 445 s each on 16 vCPUs (AMD EPYC)."]}